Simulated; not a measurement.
{"formula": "Ag5Ge", "space_group": "Cmmm", "property": "orbital make-up of the electronic states", "method": {"name": "r²SCAN, with Löwdin's projections of the states", "program": "our DFT code", "known_error": "In our tests on 61 crystals, our DFT code and VASP agreed within 0.05 eV on a centre and 1 point on a share nine times in ten, but another choice of orbitals often changes a share by 10 to 60% of itself, and typically moves a centre by 0.1 eV, or by 0.3 for an early metal's d and 0.7 for a metal's p."}, "notes": ["Our DFT code projects the states on free atoms' orbitals, made orthogonal by Löwdin's method, and our own script averages over energy, so counts and shares are approximate.", "A shell's centre is the mean energy of the middle 80% of its filled states, over all its element's atoms, and its marks are the means around their 10% and 90% points. Its count includes its share of the bonds, so a formally empty shell has one too.", "Energies are from the Fermi level, and states are counted down to −12 eV, or −17 for Ge 4s and Ge 4p. A shell may have gaps between its marks, so its centre is a mean and needn't be a level. Weight in a distant band can pull a mark far out, and the centre too.", "Densities of states are of both spins, and are converged to about 5%, except beside narrow peaks and in dips. Those at the Fermi level are averaged over about 0.1 eV, so beside a steep edge they take in its tail."], "caution": "Some of these results are doubtful; see the notes after them.", "structure": {"cell": {"a": 4.155, "b": 12.109, "c": 4.13}, "sites": [["Ag", "2a", 0, 0, 0], ["Ag", "4i", 0, 0.3329, 0], ["Ag", "4j", 0, 0.165, 0.5], ["Ge", "2c", 0.5, 0, 0.5]], "relaxed_in": "r²SCAN", "starting_structure": "a calculated one from the Alexandria database"}, "values": {"filled_shells": {"Ag 4d": {"electrons_per_atom": 9.8, "centre_eV": -4.87, "lower_mark_eV": -6.2, "upper_mark_eV": -3.5}, "Ge 4s": {"electrons_per_atom": 1.8, "centre_eV": -8.25, "lower_mark_eV": -10.1, "upper_mark_eV": -2.0}, "Ge 4p": {"electrons_per_atom": 3.2, "centre_eV": -3.28, "lower_mark_eV": -6.4, "upper_mark_eV": -0.4}}, "states_at_the_fermi_level_per_eV_per_atom": 0.3, "mean_states_per_eV_per_atom_in_ranges_from_the_fermi_level": {"−1.5 to 0 eV": 0.31, "−0.3 to 0 eV": 0.29, "0 to 0.3 eV": 0.3, "0 to 1.5 eV": 0.27}, "shares_at_the_fermi_level_percent": {"Ge 4p": 41, "Ag 4d": 15, "Ge 4s": 3, "the rest": 41}, "states_at_the_fermi_level_per_eV_per_atom_of_its_element": {"Ag 4d": 0.052, "Ge 4s": 0.062, "Ge 4p": 0.74}}, "ground_state": {"method": "r²SCAN", "program": "our DFT code", "energy_above_hull_meV_per_atom": 100, "magnetic_order": "none"}, "notes_on_the_results": {"notes": ["Within 1.5 eV of the Fermi level the density of states, per eV and atom and averaged over about 0.1 eV, is highest (0.33) at −0.50 eV. Within 1.5 eV of the Fermi level it is lowest (0.24) at +1.45 eV.", "The rest of the states lies in shells that aren't named, such as most elements' outer s, or in no orbital, as between the atoms. At the Fermi level it is so large that the named shells are a poor description. Most metals' empty p shells aren't projected on, so their neighbours' counts and shares take in part of that weight."]}, "run_times": {"this_property": ["Our DFT code, r²SCAN single point with density of states (6 atoms, 9×9×9 k-mesh, 4,624-point k-mesh for the density of states): 14 s on 16 vCPUs (AMD EPYC)."]}}